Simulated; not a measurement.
{"formula": "Nb2Te6I", "space_group": "P2_1/c", "property": "one free layer's structure and bands, and the energy to peel it off the crystal", "method": {"name": "r²SCAN+rVV10, with HSE06 for the gap that is marked so", "program": "dft", "known_error": "In our tests its exfoliation energies lay within the wide scatter of measurements for three crystals and 35% under the one measurement for a fourth, the gaps of 11 monolayers were on average a fifth narrower than tunnelling spectra give on a substrate (which itself narrows them), and the ionisation energies of three dichalcogenides were within 0.15 eV of the usual values on a substrate, so that with the narrow gaps their affinities came out 0.4 to 0.6 eV too large, while wide-gap BN's ionisation energy was 1.5 eV too small. Those tests were all without HSE06."}, "notes": ["Here k is in the reciprocal vectors of the layer's cell.", "The layer's other figures leave out spin–orbit coupling.", "The shortest contact between the crystal's layers is Te–Te.", "The layer was relaxed with about 14 Å of vacuum between its images, keeping its symmetry, and wasn't tested for distortions or unstable vibrations. Its cell is converged to about 0.3% by its stress, with any steps made between relaxations in fixed cells.", "The space group and the ground state are the bulk crystal's, as are the sizes of the errors in the later notes, though their warnings about the method hold for the layer too.", "The remaining notes are on the crystal's structure and ground state.", "Without spin–orbit coupling, a narrow gap in r²SCAN+rVV10 of a compound of Sb, Te, Hg or Tl can be too wide as well as too narrow."], "caution": "Some of these results are doubtful; see the notes after them.", "values": {"exfoliation_energy_meV_per_Å2": 20.1, "exfoliation_energy_meV_per_atom": 93, "layer_band_gap_eV": 0.9, "layer_gap_is_direct": null, "layer_least_direct_gap_eV": 0.95, "layer_least_direct_gap_at": "Γ", "layer_band_gap_hse06_eV": 1.3, "layer_band_gap_with_spin_orbit_eV": 0.83, "layer_ionisation_energy_eV": 5.0, "layer_electron_affinity_eV": 4.09, "layer_magnetic_order": "none", "layer_thickness_between_outermost_nuclei_Å": 5.13, "layer_strain_when_freed_percent": {"least": -0.6, "greatest": 0.3}, "layer_spacing_in_the_crystal_Å": 6.78, "shortest_contact_between_layers_Å": 3.73}, "structure": {"free_layer": {"layer_group_in_its_standard_setting": "p-1", "cell": {"a": 9.272, "b": 9.658, "gamma": 112.75}, "columns": ["element", "x", "y", "height_Å"], "atoms": [["Nb", 0.9741, 0.6306, -0.326], ["Nb", 0.325, 0.8717, -0.122], ["Nb", 0.675, 0.1283, 0.122], ["Nb", 0.0259, 0.3694, 0.326], ["Te", 0.1243, 0.7753, -2.566], ["Te", 0.5442, 0.9775, -2.272], ["Te", 0.8487, 0.3567, -1.903], ["Te", 0.2574, 0.5896, -1.437], ["Te", 0.4174, 0.1671, -1.156], ["Te", 0.9561, 0.0884, -0.925], ["Te", 0.0439, 0.9116, 0.925], ["Te", 0.5826, 0.8329, 1.156], ["Te", 0.7426, 0.4104, 1.437], ["Te", 0.1513, 0.6433, 1.903], ["Te", 0.4558, 0.0225, 2.272], ["Te", 0.8757, 0.2247, 2.566], ["I", 0.6839, 0.6471, -1.184], ["I", 0.3161, 0.3529, 1.184]], "relaxed_in": "r²SCAN+rVV10"}, "bulk_crystal": {"cell": {"a": 9.26, "b": 13.567, "c": 9.673, "beta": 112.33}, "sites": [["Nb", "4e", 0.0244, 0.0247, 0.3686], ["Nb", "4e", 0.3252, 0.5073, 0.3711], ["Te", "4e", 0.0454, 0.0675, 0.9119], ["Te", "4e", 0.1249, 0.6909, 0.2729], ["Te", "4e", 0.1506, 0.1424, 0.6416], ["Te", "4e", 0.2585, 0.6018, 0.0889], ["Te", "4e", 0.4161, 0.5897, 0.6623], ["Te", "4e", 0.4564, 0.1662, 0.0311], ["I", "4e", 0.313, 0.0837, 0.3463]], "relaxed_in": "r²SCAN+rVV10", "starting_structure": "a calculated one from the Materials Project"}}, "ground_state": {"method": "r²SCAN+rVV10", "program": "dft", "energy_above_hull_meV_per_atom": 0, "magnetic_order": "none"}, "notes_on_the_results": {"notes": ["The layer's gap comes out indirect, with its valence top at k = (0.5, −0.5) and its conduction bottom at Γ, but by under 0.1 eV, too little for the method to settle.", "In HSE06, by the DFT code, at the same positions and without spin–orbit coupling, the layer's gap is 1.30 eV, direct or nearly so. The crystal's gap in HSE06 is 1.03 eV.", "In the DFT code's r²SCAN+rVV10, the layer's gap is 0.83 eV with spin–orbit coupling and 0.90 eV without.", "The remaining notes are on the crystal's structure and ground state.", "The ground state's band edges weren't searched for again with spin–orbit coupling, so its gap with that may be too wide."]}, "run_times": {"this_property": ["r²SCAN+rVV10 single point, 6 runs: from 15 s (18 atoms, 12 k-points, cell with vacuum) to 1.8 min (36 atoms, 48 k-points) on 16 vCPUs, summing to 3.6 min.", "r²SCAN+rVV10 relaxation in a fixed cell, 5 runs (18 atoms, 16 k-points, cell with vacuum): from 16 s (6 steps) to 41 s (7 steps) on 16 vCPUs, summing to 1.8 min.", "r²SCAN+rVV10 single point with band energies, 4 runs (18 atoms, 16 k-points, cell with vacuum): from 17 s (bands at 25 k-points) to 70 s (bands at 62 k-points) on 16 vCPUs, summing to 3.2 min.", "HSE06 single point with band energies, 2 runs (4 k-points): 53 s (18 atoms, bands at 3 k-points, cell with vacuum) and 2.2 min (36 atoms, bands at 4 k-points) on 32 vCPUs (Intel Xeon).", "HSE06 single point, 2 runs (4 k-points): 37 s (18 atoms, cell with vacuum) and 50 s (36 atoms) on 32 vCPUs (Intel Xeon).", "r²SCAN+rVV10+SOC single point with band energies (18 atoms, 12 k-points, bands at 13 k-points, cell with vacuum): 2.6 min on 16 vCPUs (Intel Xeon).", "Together these used 5.4 vCPU-hours."]}}